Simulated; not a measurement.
{"formula": "NbRu2Au", "space_group": "P4/mmm", "property": "Bader charges", "method": {"name": "r²SCAN, with Bader's analysis of the density", "program": "our DFT code", "known_error": "In our tests on over 100 crystals, our DFT code's and VASP's mean charges of an element differed by 0.01 e in the median, and by about 0.3 e at most, in perchlorates, where our DFT code's match a calculation with all the electrons."}, "notes": ["A Bader charge is not an oxidation state: in a salt it's usually smaller, and in an alloy it also counts how the atoms share the space.", "Our own script averages the atoms' charges, and gives any maximum of the density on a bond between two like atoms of a non-metal or metalloid to those atoms.", "Electrons between the atoms, as in an electride, count as an atom's unless the density has a maximum there.", "The values leave out spin–orbit coupling."], "values": {"mean_charges_e": {"Nb": 1.43, "Ru": -0.29, "Au": -0.86}, "mean_basin_volumes_Å3": {"Nb": 12.2, "Ru": 15.4, "Au": 17.6}}, "structure": {"cell": {"a": 4.018, "c": 3.757}, "sites": [["Nb", "1a", 0, 0, 0], ["Ru", "2e", 0, 0.5, 0.5], ["Au", "1c", 0.5, 0.5, 0]], "relaxed_in": "r²SCAN", "starting_structure": "a calculated one from the Alexandria database"}, "ground_state": {"method": "r²SCAN", "program": "our DFT code", "energy_above_hull_meV_per_atom": 53, "magnetic_order": "none"}, "run_times": {"this_property": ["Our DFT code, r²SCAN single point with Bader charges (4 atoms, 3,528 k-points): 19 s on 4 vCPUs (AMD EPYC)."]}}